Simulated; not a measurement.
{"formula": "VPd2Au5", "space_group": "Pbam", "property": "electric field gradients and quadrupole couplings", "method": {"name": "r²SCAN", "program": "our DFT code", "known_error": "These runs use our DFT code's usual PAW data, as the ground state did."}, "notes": ["The gradients are for atoms at rest. Vzz is the tensor's principal value of largest size. A coupling is the size of eQVzz/h, for the isotope's tabulated quadrupole moment Q (Stone, IAEA, INDC(NDS)-0833, 2021). A site's number counts its element's sites in the structure's order.", "Spin–orbit coupling is left out, which can move the gradients at and beside Au. In our tests it moved some heavy elements' by next to nothing, and Bi's in Bi₂Se₃ by over half.", "The gradients are those of the magnetic state, whose order, uneven filling of the orbitals or slight distortion can give a site a gradient or an asymmetry that the structure's symmetry forbids. Where it makes a site's atoms differ, the largest is given. An NQR line leaves out the hyperfine field of that order, which would split it.", "The remaining notes are on the crystal's structure and ground state.", "r²SCAN can give a metal moments that are too large, or that the real one lacks, and can choose the wrong order."], "caution": "Some of these results are doubtful; see the notes after them.", "structure": {"cell": {"a": 5.707, "b": 11.459, "c": 4.045}, "sites": [["V", "2a", 0, 0, 0], ["Pd", "4h", 0.2513, 0.1216, 0.5], ["Au", "2c", 0, 0.5, 0], ["Au", "4g", 0.0085, 0.2446, 0], ["Au", "4h", 0.2425, 0.8778, 0.5]], "relaxed_in": "r²SCAN", "starting_structure": "a calculated one from the Alexandria database"}, "values": {"sites": {"V": {"Vzz_1e21_V_per_m2": 0.85, "asymmetry": 0.3, "isotope": "51V", "quadrupole_coupling_size_MHz": 1.07, "highest_NQR_line_MHz": 0.226}, "Pd": {"Vzz_1e21_V_per_m2": -2.3, "asymmetry": 0.15, "isotope": "105Pd", "quadrupole_coupling_size_MHz": 36.8, "highest_NQR_line_MHz": 11.0}, "Au1": {"Vzz_1e21_V_per_m2": 9.31, "asymmetry": 0.74, "Vzz_axis": "at 72° to its shortest bond (to Pd)", "isotope": "197Au", "quadrupole_coupling_size_MHz": 123, "highest_NQR_line_MHz": 66.9}, "Au2": {"Vzz_1e21_V_per_m2": 7.64, "asymmetry": 0.07, "Vzz_axis": "at 18° to its shortest bond (to V)", "isotope": "197Au", "quadrupole_coupling_size_MHz": 101, "highest_NQR_line_MHz": 50.6}, "Au3": {"Vzz_1e21_V_per_m2": -7.88, "asymmetry": 0.96, "Vzz_axis": "at 46° to its shortest bond (to Pd)", "isotope": "197Au", "quadrupole_coupling_size_MHz": 104, "highest_NQR_line_MHz": 59.7}}}, "ground_state": {"method": "r²SCAN", "program": "our DFT code", "energy_above_hull_meV_per_atom": 0, "magnetic_order": "antiferromagnetic"}, "notes_on_the_results": {"notes": ["By Löwdin's projections in our DFT code, Au1's d orbitals hold 9.73 electrons, and dxy + dx²−y² − (dxz + dyz)/2 − dz² is +0.04, with z along the axis of Vzz; Au2's d orbitals hold 9.75 electrons, and dxy + dx²−y² − (dxz + dyz)/2 − dz² is +0.02, with z along the axis of Vzz; Au3's d orbitals hold 9.71 electrons, and dxy + dx²−y² − (dxz + dyz)/2 − dz² is −0.02, with z along the axis of Vzz. These counts move charge from anions to cations, so they compare only between sites with like neighbours, and to about 0.03 electron. A positive imbalance makes Vzz more positive, but uneven p orbitals, which aren't counted, often outweigh it.", "The gradient at Pd is what is left of large parts that cancel. In our repeats of gradients over 0.3 × 10²¹ V/m² that passed our other checks, our DFT code's and VASP's sizes differed by over a quarter at 3 of 36 sites of Pd.", "The gradient at Au1, Au2 and Au3 is less sure than the known error says. Those of linear gold(I) were 11 to 38% too small, and those of square-planar gold(III) up to 1.9 mm/s off, most of all where the measured one is near zero.", "At V and Pd, a coarser mesh of k-points may change the gradient by up to a quarter, or by 0.04 × 10²¹ V/m² where it is small.", "Where the asymmetry is near 1, Vzz's sign and axis say little."]}, "run_times": {"this_property": ["Our DFT code, r²SCAN single point with electric field gradients (32 atoms, 210 k-points, spin-polarised): 13 min on 16 vCPUs (Intel Xeon).", "Our DFT code, r²SCAN single point with electric field gradients on a coarser k-mesh as a check (32 atoms, 108 k-points, spin-polarised): 5.1 min on 16 vCPUs (Intel Xeon).", "Our DFT code, r²SCAN single point (32 atoms, 180 k-points, spin-polarised): 3.0 min on 16 vCPUs (AMD EPYC).", "Together these used 5.6 vCPU-hours."]}}